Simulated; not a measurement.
{"step": "CCHCH2CCCHCHC* → CCHCH2CC* + CHCHC*", "face": "Ru(0001)", "about": "Part of a network of reactions for the thermal atomic layer deposition of Ru on itself. The slab was cut from the crystal at rev-vdW-DF2's lattice (a = 2.711, c = 4.276 Å), and is 6.4 Å thick, with its lowest 50% of atoms held. In rev-vdW-DF2's tests of this slab with Cl, CO and an adatom, a finer k-mesh than the energies' moved an energy of adsorption by up to 0.01 eV (0.5%), a wider cell (where the site was the same) by 0.01 eV (0.6%), and more held layers by 0.07 eV (3.3%), where the percentages are of those energies' mean size.", "method": "Plane-wave PAW DFT in our DFT code. rev-vdW-DF2 made the structures and vibrations, from starts that learned potentials proposed, and r²SCAN+rVV10, optB88-vdW and RPBE are single points on those structures. optB88-vdW is close kin to rev-vdW-DF2, so their agreement shows little, and RPBE has no dispersion, so it binds large fragments too weakly. A star marks what is adsorbed. Each fragment is alone in its cell on a clean face, where a film that grows is crowded and rough. Energies are electronic, with no zero-point energy unless they say so. The slab is Ru64, with its lowest 32 atoms held, in a cell of 1.02 nm² by 22.5 Å, with a dipole correction. Its k-mesh is 2×2 shifted for structures and 3×3 shifted for energies, which are extrapolated from a Gaussian smearing of 0.2 eV. Each energy had a search for lower electronic states. rev-vdW-DF2's also tested for a magnet, and the other methods have spin only where it found one. Wavenumbers are with the slab held still, so by the reduced mass the stretch of a bond to one of its atoms is too low, by up to about half where that atom is much the lighter. Reactants and products are each at their lowest found, and apart, from runs that aren't among those timed here. Atoms count as bonded within 1.22 times the sum of their covalent radii plus 0.1 Å, and hollows of different stacking aren't told apart.", "search": "The learned potential PET-MAD began 18 scans and 40 guesses with the bonds half made, and refined the lowest, which it also tried at 24 other places. Another learned potential climbed from 32 copies of the lowest tops. DFT tried 4 of the lowest paths, and a lower one may exist. Moves between sites and conformers are taken to be faster than the step. One calculator jumped between all these structures, which is the likely cause of any warning on its trajectory's energy.", "known_errors": ["Against 15 barriers of small molecules on Ru, Rh, Ir and NiAl, derived from measurements (three are those of functionals that match molecular beams, one of them RPBE), the mean absolute error was 0.41 eV (46% of the mean size) in rev-vdW-DF2, 0.50 (55%) in r²SCAN+rVV10, 0.35 (39%) in optB88-vdW and 0.16 (18%) in RPBE. On average rev-vdW-DF2 put the 7 from the gas 0.56 eV (77%) too low, the 5 splittings on the surface 0.29 eV (31%) too low and the 3 recombinations 0.28 eV (22%) too high. In rev-vdW-DF2, 29 differences between them of over 0.2 eV (0.87 on average) were 58% off, and 86% had the right sign. So rev-vdW-DF2 missed our pass mark (0.2 eV and 25%, with differences under 50% off and 85% right in sign). RPBE met it. Trends between faces are barely tested. No measured case had a halogen, a precursor or a large ligand, or was on Mo or a silicide.", "A random 162 steps were searched again on PET-MAD alone, about three times as hard and from another seed. In rev-vdW-DF2 its top was over 0.1 eV lower (about 14% of a typical barrier) in 24, and that much higher in 11. Only 10 of the lower ones were converged saddles that lead to the products, and those were at most 0.5 eV lower.", "As a test of the program alone, VASP made r²SCAN+rVV10 single points on the same structures for 1099 steps of smaller fragments without spin. Its barriers differed from our DFT code's by a mean 0.004 eV (0.6% of their mean size), and by at most 0.03."], "outcome": "The top is a saddle that was converged on DFT's forces, with a negative curvature along its mode. DFT relaxations from its two sides gave the structures before and after it. Those could stop at 0.05 eV/Å, so either may be a shelf and no true minimum.", "top_above_the_reactants_eV": {"rev-vdW-DF2": 1.14, "r²SCAN+rVV10": 1.15, "optB88-vdW": 1.21, "RPBE": 1.16, "range": "0.07 eV, 6% of their mean size (0.07 eV without RPBE)"}, "reaction_energy_eV": {"rev-vdW-DF2": 0.17, "r²SCAN+rVV10": 0.05, "optB88-vdW": 0.21, "RPBE": 0.13, "range": "0.16 eV, 114% of their mean size (0.16 eV without RPBE)", "signs": "agree"}, "rates": {"about": "By transition-state theory, at kT/h over the highest in free energy of the top and the two sides, with no tunnelling, diffusion or count of equivalent paths. Where two fragments meet, a constant is per site, and is to be multiplied by both coverages. The adsorbate's atoms vibrate harmonically on a rigid slab, with imaginary modes and those under 50 cm⁻¹ raised to that, which understates the entropy of what is loosely bound.", "°C": [200, 300, 400], "forward": {"rev-vdW-DF2_zero_point_change_to_the_top_eV": -0.09, "rev-vdW-DF2_prefactor_over_the_top_at_300_°C_per_s": "1.1e+13", "log10_rate_constant_per_s": {"rev-vdW-DF2": [1.8, 3.8, 5.3], "r²SCAN+rVV10": [1.7, 3.7, 5.2], "optB88-vdW": [1.0, 3.2, 4.7], "RPBE": [1.5, 3.6, 5.1], "range": [0.8, 0.6, 0.6], "range_without_RPBE": [0.8, 0.6, 0.6]}}, "backward": {"rev-vdW-DF2_zero_point_change_to_the_top_eV": 0.0, "rev-vdW-DF2_prefactor_over_the_top_at_300_°C_per_s": "4.6e+12", "log10_rate_constant_per_s": {"rev-vdW-DF2": [2.3, 4.1, 5.4], "r²SCAN+rVV10": [0.9, 3.0, 4.4], "optB88-vdW": [1.9, 3.8, 5.1], "RPBE": [1.6, 3.5, 4.9], "range": [1.4, 1.1, 1.0], "range_without_RPBE": [1.4, 1.1, 1.0]}}}, "in_rev-vdW-DF2": {"apart": {"CCHCH2CCCHCHC*": "C to 3 Ru (×2); C to 1 Ru (×2); C to 2 Ru (×2)", "CHCHC*": "C to 3 Ru; C to 1 Ru; C to 2 Ru", "CCHCH2CC*": "C to 3 Ru (×2); C to 2 Ru; C to 1 Ru"}, "along_the_path": {"before": {"eV_against_the_top_on_the_structures_mesh": -1.08, "parting_C4–C6_Å": 1.42, "bonded": "C to 3 Ru (×2); C to 1 Ru (×3); C to 2 Ru (×2)"}, "top": {"eV_against_the_top_on_the_structures_mesh": 0.0, "parting_C4–C6_Å": 1.94, "bonded": "C to 3 Ru (×3); C to 1 Ru (×2); C to 2 Ru (×2)"}, "after": {"eV_against_the_top_on_the_structures_mesh": -0.51, "parting_C4–C6_Å": 2.63, "bonded": "C to 3 Ru (×4); C to 1 Ru (×2); C to 2 Ru"}}, "at_the_top": {"bonds_to_the_slab_Å": {"C1–Ru(s)": [1.97, 2.02, 2.11], "C2–Ru(s)": [2.21], "C4–Ru(s)": [2.17, 2.35], "C6–Ru(s)": [1.94, 2.21, 2.21], "C7–Ru(s)": [2.12, 2.21], "C11–Ru(s)": [2.29], "C13–Ru(s)": [2.0, 2.06, 2.13]}, "own_bonds_Å": {"C1–C2": 1.43, "C2–C4": 1.43, "C6–C7": 1.35, "C7–C8": 1.49, "C8–C11": 1.53, "C11–C13": 1.41}, "bader_charge_e": -1.64, "bader_charges_e": {"C1": -0.49, "C2": -0.07, "C4": -0.22, "C6": -0.36, "C7": -0.25, "C8": 0.1, "C11": -0.1, "C13": -0.49}, "work_function_eV": {"clean": 5.3, "with_it": 4.37}, "d_band_centre_of_the_bonded_atoms_when_clean_eV": -1.46, "largest_move_of_a_slab_atom_Å": 0.16, "wavenumbers_cm-1": "437i 148 194 249 267 274 289 344 382 405 408 430 474 490 496 545 647 680 785 788 855 880 892 960 1031 1130 1138 1175 1199 1239 1296 1344 1389 1536 2896 2942 3015 3024 3044", "structure_Å": "C1 0.00 0.00 1.26; C2 -1.07 -0.26 2.17; H3 -1.00 -0.97 3.00; C4 -2.30 0.43 1.90; H5 -3.13 0.27 2.60; C6 -1.72 2.23 1.49; C7 -0.64 2.99 1.79; C8 0.18 3.59 2.87; H9 0.59 2.79 3.51; H10 -0.45 4.24 3.51; C11 1.34 4.37 2.25; H12 2.31 4.24 2.74; C13 1.19 5.49 1.40; Ru(s) -1.54 -0.85 0.09; Ru(s) 1.33 -0.84 0.07; Ru(s) -0.08 1.66 0.12; Ru(s) -2.91 1.53 0.14; Ru(s) -1.48 3.92 0.07; Ru(s) 1.32 3.88 0.02; Ru(s) -0.11 6.25 0.09; Ru(s) 2.58 6.25 0.09"}}, "run_times": ["a search for a fragment's poses with the learned potential PET-MAD (77 atoms): 911 s on 16 vCPUs (Intel Xeon).", "a search for a step's saddles with the learned potential PET-MAD (77 atoms): 684 s on 16 vCPUs (Intel Xeon).", "rev-vdW-DF2 search for a saddle and its ends in our DFT code, with the learned potential PET-MAD choosing the steps, 2 runs (77 atoms): 242 to 784 s each on 16 vCPUs (AMD EPYC, Intel Xeon).", "rev-vdW-DF2 relaxation of a slab in our DFT code (64 atoms): 29 s on 16 vCPUs (AMD EPYC).", "rev-vdW-DF2 single point on a slab in our DFT code, with a search for lower electronic states, 3 runs (64 to 77 atoms): 16 to 409 s each on 16 vCPUs (AMD EPYC, Intel Xeon).", "r²SCAN+rVV10 single point on a slab in our DFT code, with a search for lower electronic states, 2 runs (64 to 77 atoms): 130 to 226 s each on 16 vCPUs (AMD EPYC).", "optB88-vdW single point on a slab in our DFT code, with a search for lower electronic states, 2 runs (64 to 77 atoms): 32 to 68 s each on 16 vCPUs (AMD EPYC).", "RPBE single point on a slab in our DFT code, with a search for lower electronic states, 2 runs (64 to 77 atoms): 24 to 61 s each on 16 vCPUs (AMD EPYC, Intel Xeon).", "searches for saddles and their ends with a learned potential, and not DFT (77 atoms): 14 s on one shared H100.", "rev-vdW-DF2 force constants of an adsorbate by finite differences in our DFT code, 3 runs (77 atoms): 317 to 543 s each on 16 vCPUs (AMD EPYC, Intel Xeon)."]}